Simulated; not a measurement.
{"formula": "PdAu2Zn3", "space_group": "P4/mmm", "property": "electric field gradients and quadrupole couplings", "method": {"name": "r²SCAN", "program": "our DFT code", "known_error": "These runs use's own PAW data, which differ from the ground state's."}, "notes": ["The gradients are for atoms at rest. Vzz is the tensor's principal value of largest size. A coupling is the size of eQVzz/h, for the isotope's tabulated quadrupole moment Q (Stone, IAEA, INDC(NDS)-0833, 2021). A site's number counts its element's sites in the structure's order.", "Spin–orbit coupling is left out, which can move the gradients at and beside Au. In our tests it moved some heavy elements' by next to nothing, and Bi's in Bi₂Se₃ by over half."], "caution": "Some of these results are doubtful; see the notes after them.", "structure": {"cell": {"a": 3.064, "c": 9.638}, "sites": [["Pd", "1a", 0, 0, 0], ["Au", "2g", 0, 0, 0.3255], ["Zn", "1d", 0.5, 0.5, 0.5], ["Zn", "2h", 0.5, 0.5, 0.1538]], "relaxed_in": "r²SCAN", "starting_structure": "a calculated one from the Alexandria database"}, "values": {"sites": {"Pd": {"Vzz_1e21_V_per_m2": 2.23, "asymmetry": 0.0, "isotope": "105Pd", "quadrupole_coupling_size_MHz": 35.6, "highest_NQR_line_MHz": 10.7}, "Au": {"Vzz_1e21_V_per_m2": 1.86, "asymmetry": 0.0, "Vzz_axis": "along c", "isotope": "197Au", "quadrupole_coupling_size_MHz": 24.6, "highest_NQR_line_MHz": 12.3}, "Zn1": {"Vzz_1e21_V_per_m2": -0.68, "asymmetry": 0.0, "isotope": "67Zn", "quadrupole_coupling_size_MHz": 2.01, "highest_NQR_line_MHz": 0.602}, "Zn2": {"Vzz_1e21_V_per_m2": 0.33, "asymmetry": 0.0, "isotope": "67Zn", "quadrupole_coupling_size_MHz": 0.97, "highest_NQR_line_MHz": 0.291}}}, "ground_state": {"method": "r²SCAN", "program": "our DFT code", "energy_above_hull_meV_per_atom": 8, "magnetic_order": "none"}, "notes_on_the_results": {"notes": ["By Löwdin's projections in our DFT code, Au's d orbitals hold 9.79 electrons, and dxy + dx²−y² − (dxz + dyz)/2 − dz² is 0.00, with z along the axis of Vzz. These counts move charge from anions to cations, so they compare only between sites with like neighbours, and to about 0.03 electron. A positive imbalance makes Vzz more positive, but uneven p orbitals, which aren't counted, often outweigh it.", "The gradient at Pd is what is left of large parts that cancel. In our repeats of gradients over 0.3 × 10²¹ V/m² that passed our other checks, our DFT code's and VASP's sizes differed by over a quarter at 3 of 36 sites of Pd.", "The gradient at Au is less sure than the known error says. Those of linear gold(I) were 11 to 38% too small, and those of square-planar gold(III) up to 1.9 mm/s off, most of all where the measured one is near zero.", "At Pd, Zn1 and Zn2, a coarser mesh of k-points may change the gradient by up to a quarter, or by 0.04 × 10²¹ V/m² where it is small."]}, "run_times": {"this_property": ["Our DFT code, r²SCAN single point with electric field gradients (6 atoms, 4,332 k-points): 50 s on 4 vCPUs (Intel Xeon).", "Our DFT code, r²SCAN single point with electric field gradients on a coarser k-mesh as a check (6 atoms, 2,048 k-points): 13 s on 4 vCPUs (Intel Xeon).", "Our DFT code, r²SCAN single point (6 atoms, 968 k-points): 19 s on 4 vCPUs (AMD EPYC).", "Together these used 5.5 vCPU-minutes."]}}